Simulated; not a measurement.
{"formula": "Pu2NBr3", "space_group": "C2/m", "property": "effective masses", "method": {"name": "r²SCAN+rVV10 without spin–orbit coupling or phonons, as the bare bands' conductivity masses, averaged over each edge's carriers at 300 K", "program": "The DFT code and BoltzTraP2 26.3.1"}, "notes": ["A carrier's mass is the harmonic mean over directions.", "The distance to the next band is the least at one k-point, among the states within 0.1 eV of the edge.", "A density-of-states mass is that of one band with both spins which would hold as many carriers.", "The moments are held in their order, which a real crystal may have lost at 300 K. Another order, even of nearly the same energy, can halve or double a heavy mass.", "Values are capped at 50 mₑ. A heavier mass is only rough, and the interpolation's noise can make it far too light.", "In reality an actinide's 5f bands are much changed by spin–orbit coupling and by correlation, which are left out, so the figures for any edge that is made of them are only a rough guide.", "Coordinates of k are in the reciprocal axes of the conventional cell.", "The remaining notes are on the crystal's structure and ground state.", "A partly filled 5f shell has several states in r²SCAN, and a calculation can end in one that is up to 0.1 eV per atom above the lowest, with another gap and another ranking of the magnetic orders.", "r²SCAN puts the filled 5f levels of plutonium too high and the empty ones too low, so the real gap may be much wider than r²SCAN's, as it was by 1.5 to 2 eV in our tests of three dioxides.", "The ground state's two gaps alone don't show whether spin–orbit coupling has inverted the bands.", "r²SCAN+rVV10 can choose the wrong magnetic order, or give one to a crystal that really has none."], "caution": "Some of these results are doubtful; see the notes after them.", "structure": {"cell": {"a": 16.696, "b": 3.938, "c": 10.931, "beta": 119.58}, "sites": [["Pu", "4i", 0.0839, 0, 0.4497], ["Pu", "4i", 0.3684, 0, 0.2161], ["N", "4i", 0.0723, 0, 0.6499], ["Br", "4i", 0.1604, 0, 0.0151], ["Br", "4i", 0.2699, 0, 0.3813], ["Br", "4i", 0.4499, 0, 0.7727]], "relaxed_in": "r²SCAN+rVV10", "starting_structure": "a calculated one from the Alexandria database"}, "values": {"electron_mass_mₑ": 17, "electron_masses_by_direction_mₑ": {"along b": 6.4, "at 22° from the normal to the ab plane": "over 50", "along [10−1]": "over 50"}, "electron_density_of_states_mass_mₑ": 9.4, "effective_density_of_conduction_states_at_300_K_per_cm3": 7.2e+20, "conduction_bottom_at": "near k = (0, 0.45, 0.5)", "distance_to_the_next_conduction_band_of_its_spin_eV": 0.0, "distance_to_the_conduction_bottom_of_the_other_spin_eV": 0.59, "hole_mass_mₑ": 5.3, "hole_masses_by_direction_mₑ": {"along b": 2.0, "at 14° from the normal to the ab plane": 18, "at 14° from a": "over 50"}, "hole_density_of_states_mass_mₑ": 4.9, "effective_density_of_valence_states_at_300_K_per_cm3": 2.8e+20, "valence_top_at": "zone-boundary point k = (0.5, 0.5, −0.5)", "distance_to_the_next_valence_band_of_its_spin_eV": 0.01, "distance_to_the_valence_top_of_the_other_spin_eV": 2.1}, "ground_state": {"method": "r²SCAN+rVV10", "program": "dft", "energy_above_hull_meV_per_atom": 0, "magnetic_order": "ferromagnetic", "kind_of_order_is_decided_in_this_method": false}, "notes_on_the_results": {"notes": ["The conduction band comes within 0.02 eV of its bottom at the zone-boundary point k = (0.5, 0.5, −0.5) too.", "Electrons, whose edge lies at a point near k = (0, 0.45, 0.5): 6.38 mₑ along b, 59 at 22° from the normal to the ab plane and 230 along [10−1], with a harmonic mean of 16.9. Their band comes within 0.02 eV of that edge at the zone-boundary point k = (0.5, 0.5, −0.5), where the gap counts as direct. Their density-of-states mass, that of one band with both spins which would hold as many carriers as all their valleys do, is 9.39 mₑ. At the edge's own wavevector, the next band of its spin lies 0.11 eV higher. Among the states within 0.1 eV of the edge, that vertical distance falls to zero. The other spin's edge lies about 0.59 eV higher.", "Holes, whose edge lies at the zone-boundary point k = (0.5, 0.5, −0.5): 2.03 mₑ along b, 18.1 at 14° from the normal to the ab plane and 51 at 14° from a, with a harmonic mean of 5.29. Their density-of-states mass, that of one band with both spins which would hold as many carriers as all their valleys do, is 4.94 mₑ. At the edge's own wavevector, the next band of its spin lies 0.07 eV lower. Among the states within 0.1 eV of the edge, that vertical distance falls to about 0.01 eV. The other spin's edge lies about 2.10 eV lower.", "HSE06 puts the conduction bottom at zone-boundary point k = (1, 0, 0), so the electrons' masses may differ from these.", "The gap of these bands, 0.29 eV, is well under HSE06's, 1.54, so their edges may be other states than the real ones, or have other shapes.", "The remaining notes are on the crystal's structure and ground state.", "The crystal's strongest bonds, judged by their lengths, formed layers before its relaxation, and now form a three-dimensional network.", "The ground state's moments on plutonium are the spins alone, without the orbital moments that spin–orbit coupling brings. The real moments on plutonium, and their order, may be quite different, or they may vanish.", "The magnetic order is undecided, since the lowest states are too close to rank with confidence."], "on_the_method": {"known_error": "We have no test on magnets or on bands as narrow as its electrons' and holes', whose masses depend strongly on the functional, and whose real carriers often hop as small polarons."}}, "run_times": {"this_property": ["r²SCAN+rVV10 single point with band energies, 6 runs (12 atoms, 160 k-points, spin-polarised): from 3.9 min (bands at 226 k-points) to 7.8 min (bands at 320 k-points) on 16 vCPUs, summing to 38 min.", "BoltzTraP2, band interpolation and Boltzmann transport (12 atoms, 13 bands, 296 irreducible k-points): 9 s on 4 vCPUs (AMD EPYC).", "Together these used 10 vCPU-hours."]}}